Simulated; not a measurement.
{"formula": "CaCO3", "space_group": "R-3c", "property": "band gap", "method": {"name": "HSE06, without phonons or spin–orbit coupling, but for the values that name the coupling", "program": "dft"}, "notes": ["HSE06's band edges were sought on its k-mesh, at points where the ground state's bands lie at or near their edges, and where its own levels pointed to a narrower gap. So a place that symmetry doesn't fix is usually taken from those bands, and is only rough.", "Coordinates of k are in the reciprocal axes of the conventional cell."], "values": {"band_gap_eV": 7.13, "gap_type": "indirect", "valence_top_at": "zone-boundary point k = (0, 0.5, 1)", "conduction_bottom_at": "near k = (0, 0, 1.07)", "least_direct_gap_eV": 7.32, "least_direct_gap_at": "zone-boundary point k = (0, 0.5, 1)", "band_gap_with_spin_orbit_eV": 7.13}, "structure": {"cell": {"a": 5.003, "c": 16.966}, "sites": [["Ca", "6b", 0, 0, 0], ["C", "6a", 0, 0, 0.25], ["O", "18e", 0.2571, 0, 0.25]], "relaxed_in": "r²SCAN", "starting_structure": "a calculated one from the Materials Project"}, "ground_state": {"method": "r²SCAN", "program": "dft", "energy_above_hull_meV_per_atom": 0, "band_gap_eV": 5.8, "magnetic_order": "none"}, "notes_on_the_results": {"notes": ["Spin–orbit coupling doesn't change the gap in r²SCAN on this structure, and so is taken not to change HSE06's.", "The remaining notes are on the crystal's structure and ground state.", "The crystal's relaxation began in space group P2_1/c with 20 atoms in the primitive cell, and ended within 0.03 Å of the higher symmetry of space group R-3c."], "on_the_method": {"known_error": "In our tests on 19 crystals other than halides to which it gave over 6 eV, HSE06 missed the measured gap, mostly an edge of absorption, by 0.65 eV on average, and was usually too narrow."}}, "run_times": {"this_property": ["HSE06 single point with band energies (10 atoms, 50 k-points, bands at 5 k-points): 10 s on 16 vCPUs (AMD EPYC).", "r²SCAN+SOC single point with band energies (10 atoms, 108 k-points, with a search for the band edges over many further k-points): 7 s on 16 vCPUs (AMD EPYC).", "Together these used 4.5 vCPU-minutes.", "Of these, the runs added for a study of the band edges with spin–orbit coupling (methods run: r²SCAN+SOC) used 1.9 vCPU-minutes.", "A calculation may also rest on runs that weren't added for it."]}}